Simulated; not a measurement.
{"material": "amorphous Si₈₃Mg₁₀Sr₇ oxide", "family": "silicate glasses and oxynitrides", "design": {"base": "Si", "second": "Mg", "second_percent": 10, "third": "Sr", "third_percent": 7, "fourth": null, "fourth_percent": 0, "nitrogen": 0}, "nominal_atomic_percent": {"Mg": 3.53, "O": 64.66, "Si": 29.33, "Sr": 2.47}, "method": "The learned potential PET-MAD-S 1.6 cooled 6 melts of about 99 atoms (starting temperature 3900 to 4300 K) at 86 to 95 K/ps, with its pressure corrected to DFT's, to 45% of their starting temperature, and then to 300 K in a few ps. r²SCAN+rVV10 then relaxed each glass's atoms and volume at 0 K. Springs kept the hot anions from pairing. So fast a quench leaves more disorder than a real glass has, and the composition may really crystallise or unmix. VASP then calculated the cells in r²SCAN+rVV10 at one k-point, without spin. A cell counts as relaxed if no force is over 0.15 eV/Å. A learned potential proposes how the ions follow a strain or a field, and directions in which it slides are pinned. That can leave one cell's modulus a fifth too high. The moduli are Voigt's averages, an upper bound. Neighbours are counted within 1.32 times the cation's usual distance to its three nearest anions, and their means are over the cations. The mean bond length averages each kind of bond's median. The formation energy is from the elements' crystals and molecules, whose runs had their own cutoff and k-meshes, with no correction. The electrons' responses are plain r²SCAN's. The spectrum is of independent electrons on a finer mesh, with the empty bands raised by HSE06's shift. Tauc's line is fitted where α is 30,000 to 200,000 per cm, and no gap is given where it ends well below the cells' lowest transitions. The index is at 633 nm, from ε∞ in a finite field, with that spectrum's dispersion.", "check_against_measurements": {"summary": "Against measurements on dense films and bulk glasses of oxides and oxynitrides, this method's mean error, and its root-mean-square error in a change, were: density 1% low and 5% (45 cases); Young's modulus 18% low and 21% (29 cases); index 1% high and 3% (34 cases); dielectric constant κ 3% low and 37% (76 cases); Tauc gap 13% low and 23% (31 cases, and 1 with no value). Over amorphous materials of all sorts, they were 1% high and 2% for 50 bond lengths, and 1% high and 13% for 53 coordination numbers. No formation energy or thermal conductivity was compared.", "properties": {"density": {"bar": "met", "least_change_taken_as_resolved": "12%"}, "Young's modulus": {"bar": "missed, with an error in a change of 21% (23% among films), against a bar of 11% and 64% for predicting no change", "least_change_taken_as_resolved": "26%"}, "refractive index": {"bar": "missed, with an error in a change of 4.1% among films, against a bar of 3.5% and 19% for predicting no change", "least_change_taken_as_resolved": "7%"}, "dielectric constant κ": {"bar": "missed, with an error in a change of 37% (45% among films), against a bar of 15% and 90% for predicting no change", "least_change_taken_as_resolved": "57%"}, "Tauc gap": {"bar": "missed, with an error in a change of 23%, against a bar of 9% and 39% for predicting no change", "least_change_taken_as_resolved": "26%"}, "mean bond length": {"bar": "missed, with an error in a change of 2.7% among films, against a bar of 2% and 22% for predicting no change", "least_change_taken_as_resolved": "4%"}, "mean coordination number": {"bar": "missed, with an error in a change of 13% (15% among films), against a bar of 10% and 69% for predicting no change", "least_change_taken_as_resolved": "17%"}}}, "density_g_per_cm3": {"mean": 2.485, "standard_error": 0.032, "cells": 6}, "youngs_modulus_gpa": {"mean": 64.125, "standard_error": 4.212, "cells": 6}, "refractive_index": {"mean": 1.507, "standard_error": 0.01, "cells": 4}, "static_dielectric_constant": {"mean": 5.27, "standard_error": 0.291, "cells": 4}, "tauc_gap_ev": {"mean": 6.837, "standard_error": 0.023, "cells": 4}, "mean_coordination": {"mean": 4.243, "standard_error": 0.048, "cells": 6}, "mean_bond_length_angstrom": {"mean": 1.779, "standard_error": 0.014, "cells": 6}, "formation_energy_ev_per_atom": {"mean": -2.985, "standard_error": 0.006, "cells": 6}, "reuss_lower_bound_on_youngs_modulus_gpa": 55.803, "neighbours": {"Mg": {"O": {"number": 4.429, "median_distance_angstrom": 1.991}}, "O": {"Mg": {"number": 0.242, "median_distance_angstrom": 1.991}, "Si": {"number": 1.815, "median_distance_angstrom": 1.624}, "Sr": {"number": 0.263, "median_distance_angstrom": 2.658}}, "Si": {"O": {"number": 4.006, "median_distance_angstrom": 1.624}}, "Sr": {"O": {"number": 6.733, "median_distance_angstrom": 2.658}}}, "spectrum": {"note": "Near and below the gap it includes the defect states that so fast a quench leaves.", "photon_energy_ev": [5.8, 6.3, 6.8, 7.3, 7.8, 8.3, 8.8, 9.3, 9.8], "epsilon_2": [0.003, 0.015, 0.045, 0.086, 0.154, 0.293, 0.473, 0.752, 1.004]}, "notes_on_the_results": {"remarks": ["HSE06's highest filled and lowest empty levels at Γ, which may be a defect's, lie 5.82, 5.39, 5.64, 5.94 eV apart in the cells. It puts the six levels on each side of the gap 1.10 eV further apart, on average, than r²SCAN does.", "Tauc's line is fitted to the cells' mean r²SCAN spectrum of independent electrons, raised by that much, where α is 30,000 to 200,000 cm⁻¹. α first reaches 10,000 cm⁻¹ at 6.85 eV and 100,000 cm⁻¹ at 8.65 eV.", "The cells' own indices are 1.496, 1.501, 1.537, 1.495, and those cells' mean density is 2.489 g/cm³."]}, "run_times": ["melt and quench on the learned potential PET-MAD-S 1.6 (with VASP's single points, to correct its pressure), 6 runs (99 atoms): 6,305 to 6,768 s each on 4 vCPUs (AMD EPYC).", "r²SCAN+rVV10 relaxation in VASP, 6 runs (99 atoms): 250 to 1,508 s each on 16 vCPUs (AMD EPYC, Intel Xeon).", "r²SCAN response to a field in VASP, 4 runs (99 atoms): 1,379 to 2,294 s each on 16 vCPUs (AMD EPYC).", "r²SCAN response to a field in VASP (again, by damped steps, as the Born charges had missed their sum rule), 2 runs (99 atoms): 2,417 to 2,429 s each on 16 vCPUs (AMD EPYC).", "r²SCAN+rVV10 force constants in VASP, 4 runs (99 atoms): 551 to 899 s each on 16 vCPUs (AMD EPYC).", "r²SCAN+rVV10 elastic constants in VASP, 6 runs (99 atoms): 697 to 1,144 s each on 16 vCPUs (AMD EPYC, Intel Xeon).", "HSE06 levels in VASP, 4 runs (99 atoms): 133 to 307 s each on 16 vCPUs (AMD EPYC).", "r²SCAN optical spectrum in VASP, 4 runs (99 atoms): 466 to 853 s each on 16 vCPUs (AMD EPYC)."]}